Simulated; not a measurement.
{"formula": "Sb2Te3", "space_group": "R-3m", "property": "sound speeds, the Debye temperature, and rough estimates of the thermal conductivity", "method": {"name": "Christoffel's equation for sound, starting from the crystal as relaxed in revPBE+D3", "program": "dft", "run_in": "revPBE+D3", "by_quantity": ["Debye temperature, longitudinal speed of sound, transverse speed of sound: revPBE+D3, from the elastic constants"], "in_general": "The elastic constants, from strained cells in the ground state's own method, give the speeds and the Debye temperature. Cahill's model gives the conductivity of a glass, and Slack's formula a rough one for the crystal, with no scattering calculated and the anharmonicity guessed from Poisson's ratio. In our test on 51 measured crystals, with r²SCAN's elastic constants, Slack's was typically off by a factor of 2.6, either way. The ground state's own program gives the stresses. Our own scripts fit the elastic constants to them, and apply the published formulas."}, "caution": "Some of these results are doubtful; see the notes after them.", "values": {"longitudinal_sound_speed_of_a_polycrystal_in_km/s": 3.52, "shear_sound_speed_of_a_polycrystal_in_km/s": 2.08, "Debye_mean_of_the_sound_speeds_in_km/s": 2.17, "highest_sound_speed_in_any_direction_in_km/s": 4.42, "lowest_sound_speed_in_any_direction_in_km/s": 1.51, "acoustic_impedance_of_a_polycrystal_in_MRayl": 23.9, "Debye_temperature_from_the_elastic_constants_in_K": 207, "least_lattice_thermal_conductivity_at_300_K_by_Cahill's_model_in_W/(m_K)": 0.42, "lattice_thermal_conductivity_at_300_K_by_Slack's_formula_in_W/(m_K)": null}, "structure": {"cell": {"a": 4.236, "c": 29.57}, "sites": [["Sb", "6c", 0, 0, 0.3992], ["Te", "3a", 0, 0, 0], ["Te", "6c", 0, 0, 0.2092]], "relaxed_in": "revPBE+D3", "starting_structure": "a measured one from the Crystallography Open Database"}, "notes_on_the_results": {"notes": ["Sound, from the elastic constants by the DFT code's revPBE+D3: in a polycrystal 3.52 km/s lengthwise and 2.08 in shear, from a bulk modulus of 44.8 GPa, a shear modulus of 29.4 GPa and a density of 6.79 g/cm³. Its acoustic impedance is 23.9 MRayl.", "The three waves' speeds in km/s are 3.61, 3.11 and 1.51 along a; 3.02, 2.61 and 2.61 along c. Over all directions they range from 1.51 to 4.42.", "Debye temperature: 207 K, from a mean speed of 2.17 km/s, which is over the single crystal's directions and weights the slowest waves most.", "Cahill's model gives 0.42 W/(m K) at 300 K for the conductivity that its lattice would have as a glass, which is roughly the least that it could have.", "In revPBE+D3 it is a metal, whose electrons carry and scatter heat, so Slack's estimate is left out.", "A strain moves atoms by up to 0.08 Å, so a constant may depend on the strain's size."]}, "run_times": {"this_calculation": ["revPBE+D3 relaxation in a fixed cell for the elastic constants, 5 runs (5 atoms, 16×16×16 k-mesh): from 22 s (3 steps) to 4.5 min (5 steps) on 16 vCPUs (Intel Xeon), summing to 11 min.", "revPBE+D3 single point for the elastic constants (5 atoms, 16×16×16 k-mesh): 18 s on 16 vCPUs (Intel Xeon).", "Together these used 3.1 vCPU-hours."]}}